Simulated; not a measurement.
{"formula": "FrCoO2", "space_group": "Cmcm", "property": "Bader charges", "method": {"name": "r²SCAN+U (U = 2.3 eV on Co), with Bader's analysis of the density", "program": "our DFT code", "known_error": "In our tests on over 100 crystals, our DFT code's and VASP's mean charges of an element differed by 0.01 e in the median, and by about 0.3 e at most, in perchlorates, where our DFT code's match a calculation with all the electrons."}, "notes": ["A Bader charge is not an oxidation state: in a salt it's usually smaller, and in an alloy it also counts how the atoms share the space.", "Our own script averages the atoms' charges, and gives any maximum of the density on a bond between two like atoms of a non-metal or metalloid to those atoms.", "The values leave out spin–orbit coupling.", "The remaining notes are on the crystal's structure and ground state.", "Nearly all the compounds of Fr from which the hull is built are copies of like elements' compounds, so a missing competing phase is likelier than usual.", "In our tests on oxides, the gap in r²SCAN with a U missed measured ones by 0.5 eV on average, and was about as often too wide as too narrow.", "r²SCAN+U can choose the wrong magnetic order, or give one to a crystal that really has none."], "caution": "The crystal's structure or ground state is in some doubt; see the notes after the results.", "values": {"mean_charges_e": {"Fr": 0.87, "Co": 1.39, "O": -1.13}, "mean_basin_volumes_Å3": {"Fr": 41.9, "Co": 13.3, "O": 16.6}}, "structure": {"cell": {"a": 5.51, "b": 12.431, "c": 5.454}, "sites": [["Fr", "4c", 0, 0.1851, 0.25], ["Co", "4c", 0, 0.4985, 0.25], ["O", "8f", 0, 0.4019, 0.5028]], "relaxed_in": "r²SCAN+U (U = 2.3 eV on Co)", "starting_structure": "a guess, made by putting other elements into another crystal's structure, with its cell estimated from like compounds, by learned potentials and a fit to DFT's volumes"}, "ground_state": {"method": "r²SCAN+U", "program": "our DFT code", "energy_above_hull_meV_per_atom": 17, "magnetic_order": "antiferromagnetic"}, "notes_on_the_results": {"notes": ["The basins leave out 5% of the cell, where the density is under 0.001 electrons per bohr³.", "The remaining notes are on the crystal's structure and ground state.", "The crystal's relaxation began in space group C2/c with 8 atoms in the primitive cell, and ended within 0.03 Å of the higher symmetry of space group Cmcm.", "The crystal lies 17 meV per atom above another structure of this formula, one built by analogy with a form of CsCoO₂, in space group Cmce."]}, "run_times": {"this_property": ["Our DFT code, r²SCAN+U single point with Bader charges (8 atoms, 240 k-points, spin-polarised): 77 s on 16 vCPUs (Intel Xeon)."]}}